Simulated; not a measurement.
{"formula": "In2MoO6", "space_group": "P4_2/mnm", "property": "point defect", "of": {"defect": "interstitial O"}, "method": {"name": "HSE06 supercell at one k-point, with the atoms held where r²SCAN left them after a search in PBEsol, and corrected for its size", "program": "VASP 6.6.1, with our DFT code for the band gap and the permittivities, and pydefect 0.10.1 for the correction"}, "notes": ["Charges from 0 to −2 were calculated, in a supercell of 72 atoms whose images lie 9.6 Å apart. There, at one mean-value k-point, away from Γ, VASP relaxed nine defect structures with PBEsol, and then, with r²SCAN, the best at each charge that the defect held. A relaxation stops, often at its first step in the second functional, once it is predicted to gain under 4 meV more in the first or 8 meV in the second, and that gain is counted. One that runs out of steps may have up to 50 meV left. The size correction (after Kumagai and Oba) uses a static permittivity of 38 to 40 by axis.", "Only its likeliest places were calculated, so a lower one may have been missed. Only the nearest neighbours are listed, so longer bonds may be left out.", "The remaining notes are on the crystal's structure and ground state.", "The gap in r²SCAN is typically 20 to 30% too narrow, by our tests."], "caution": "Some of these results are doubtful; see the notes after them.", "values": {"host_band_gap_eV": 2.32, "stable_charges": [0, -2], "further_charges_may_be_stable": true, "transition_levels": [{"charges": "0/-2", "above_valence_band_eV": 2.23, "below_conduction_band_eV": 0.09}]}, "structure": {"cell": {"a": 4.815, "c": 9.549}, "sites": [["In", "4e", 0, 0, 0.3354], ["Mo", "2a", 0, 0, 0], ["O", "4f", 0.2827, 0.2827, 0], ["O", "8j", 0.3118, 0.3118, 0.3505]], "relaxed_in": "r²SCAN", "starting_structure": "a calculated one from the Alexandria database"}, "ground_state": {"method": "r²SCAN", "program": "our DFT code", "energy_above_hull_meV_per_atom": 79, "magnetic_order": "none"}, "notes_on_the_results": {"notes": ["VASP then ran HSE06 on four of the defect's structures and on the perfect cell, with the atoms held. Those are the states that were stable in r²SCAN or might become so, and the hybrid hasn't tested any other charge. The valence-band top is the perfect cell's highest level, moved by r²SCAN's step from its k-point to the true top, and the gap of 2.3 eV is HSE06's by our DFT code.", "As the Fermi level rises through the gap, the defect's charge goes from 0 to −2. (0/−2) lies 2.23 eV above the valence-band top and 0.09 eV below the conduction-band bottom. It takes more than one electron at once (negative U), and there the charge −1 lies 0.56 eV higher. No positive state was found to be stable in the gap.", "Counting from the valence-band top, the study from r²SCAN's energies, in the same gap, has (0/−2) at 2.06 eV.", "At a charge of −2, it has 4 In at 2.26 Å and 4 O at 2.49 Å. At a charge of 0, it has 1 O at 1.47 Å.", "At a charge of 0, HSE06 leaves a force of 1.6 eV/Å, net of any in the perfect cell, on an atom, so that state might gain up to some tenths of an eV by relaxing.", "No run was made at a positive charge, since the search stops where PBEsol shows no level of the defect's own for more holes, so such a state isn't ruled out. That near the conduction-band bottom, and at so high a charge, (0/−2) may not lie in the gap at all, given the error of the correction for the cell's size. Not every starting structure settled in the search for a distortion that traps a hole at a charge of −2, so a lower state at a charge of −1 may have been missed."], "on_the_method": {"known_error": "This sort of defect wasn't checked systematically, but donors' levels deeper than 0.1 eV were 0.3 eV from measured ones on average, and anion vacancies' 0.5 eV."}}, "run_times": {"this_property": ["Our DFT code, r²SCAN single point (18 atoms, 75 k-points): 8 s on 4 vCPUs (Intel Xeon 6975P-C).", "Our DFT code, HSE06 single point (18 atoms, 64 k-points): 39 s on 16 vCPUs (AMD EPYC).", "Our DFT code, r²SCAN single point with band energies (18 atoms, 108 k-points, bands at 4 k-points): 12 s on 4 vCPUs (AMD EPYC).", "Our DFT code, r²SCAN DFPT Γ-point phonons, permittivity and Born charges with their ground state (18 atoms, 100 k-points, further k-points of its own for the field's response): 76 s on 16 vCPUs (AMD EPYC).", "pydefect, finite-size charge corrections, 17 runs: 2 to 6 s each on 4 vCPUs, summing to 47 s.", "Its runs, timed or not, include those on the perfect crystal, and the semilocal search for the defect's structures."]}}